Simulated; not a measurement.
{"formula": "Fr4I3Cl", "space_group": "Cmmm", "property": "band gap", "method": {"name": "HSE06, without phonons or spin–orbit coupling, but for the values that name the coupling", "program": "dft"}, "notes": ["The change that spin–orbit coupling makes to the gap is from HSE06 made self-consistent with it.", "The remaining notes are on the crystal's structure and ground state.", "Nearly all the compounds of Fr from which the hull is built are copies of like elements' compounds, so a missing competing phase is likelier than usual."], "structure": {"cell": {"a": 10.821, "b": 15.281, "c": 5.397}, "sites": [["Fr", "4g", 0.2301, 0, 0], ["Fr", "4j", 0, 0.2385, 0.5], ["I", "2c", 0.5, 0, 0.5], ["I", "4e", 0.25, 0.25, 0], ["Cl", "2d", 0, 0, 0.5]], "relaxed_in": "r²SCAN+rVV10", "starting_structure": "a guess, made by putting other elements into another crystal's structure, with its cell estimated from like compounds, by learned potentials and a fit to DFT's volumes"}, "values": {"band_gap_eV": 4.5, "gap_type": "direct", "valence_top_at": "Γ", "conduction_bottom_at": "Γ", "least_direct_gap_eV": 4.5, "band_gap_with_spin_orbit_eV": 4.19, "least_direct_gap_with_spin_orbit_eV": 4.19}, "ground_state": {"method": "r²SCAN+rVV10", "program": "dft", "energy_above_hull_meV_per_atom": 70, "band_gap_eV": 3.94, "band_gap_with_spin_orbit_eV": 3.67, "magnetic_order": "none"}, "notes_on_the_results": {"on_the_method": {"known_error": "In our tests on ten ionic halides to which it gave 4 to 6 eV, HSE06 was 1.1 to 2.6 eV narrower than the measured band gap."}}, "run_times": {"this_property": ["HSE06 single point with band energies (8 atoms, 12 k-points, bands at 3 k-points): 8 s on 16 vCPUs (AMD EPYC).", "HSE06 single point (8 atoms, 12 k-points): 5 s on 16 vCPUs (AMD EPYC).", "HSE06+SOC single point (8 atoms, 12 k-points): 7.1 min on 32 vCPUs (Intel Xeon).", "Together these used 3.8 vCPU-hours."]}}